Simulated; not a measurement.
{"formula": "Mg8Ni2Rh", "space_group": "C2/m", "property": "relaxed structure and formation energy", "method": {"name": "r²SCAN", "program": "dft", "known_error": "On alloys and other crystals with few anions or none in our tests, it missed measured formation enthalpies by 0.05 eV per atom and volumes by 1.5% on average. Its competing phases and elements may have used any of our builds. Put on one zero, their energies agreed within 0.13 meV per atom in nine of ten, but about one magnetic run in fifty ended in another state."}, "notes": ["A learned potential took the relaxation's first steps, and DFT finished it. No distortion of lower symmetry was looked for, except any that an order of spins or orbitals brings, so the crystal may be unstable against one.", "The hull is built from a list of measured and predicted phases of these elements, in the same method. Most of those were relaxed by a learned potential and then loosely by DFT, which in a few left the potential's cell as it was.", "In our tests the cohesive energies of 22 transition metals missed by 0.4 eV per atom on average, and a compound carries its elements' errors in proportion.", "The states at the Fermi level are averaged over about 0.1 eV.", "A label such as Mg1 counts that element's sites, in the structure's order.", "The formation energy is relative to hcp Mg, ferromagnetic fcc Ni and fcc Rh.", "Our list of phases has no other structure of this formula, so none was compared."], "structure": {"cell": {"a": 13.868, "b": 4.421, "c": 6.781, "beta": 115.25}, "sites": [["Mg", "4i", 0.1161, 0, 0.4507], ["Mg", "4i", 0.1749, 0, 0.9264], ["Mg", "4i", 0.3474, 0, 0.7848], ["Mg", "4i", 0.4595, 0, 0.2628], ["Ni", "4i", 0.2868, 0, 0.3484], ["Rh", "2a", 0, 0, 0]], "relaxed_in": "r²SCAN", "before_relaxation": {"source": "a calculated one from the Alexandria database", "space_group": "C2/m", "cell": {"a": 14.215, "b": 4.414, "c": 6.739, "beta": 114.01}, "sites": [["Mg", "4i", 0.1175, 0, 0.448], ["Mg", "4i", 0.1725, 0, 0.9221], ["Mg", "4i", 0.3411, 0, 0.7796], ["Mg", "4i", 0.465, 0, 0.2571], ["Ni", "4i", 0.2933, 0, 0.3408], ["Rh", "2a", 0, 0, 0]]}}, "values": {"formation_energy_eV_per_atom": -0.129, "energy_above_hull_meV_per_atom": 73, "cohesive_energy_eV_per_atom": 2.71, "band_gap_eV": 0.0, "states_at_fermi_level_per_eV_per_atom": 0.39, "unenhanced_sommerfeld_coefficient_mJ_per_K2_per_mol_of_atoms": 0.92, "density_g_per_cm3": 3.66, "volume_Å3_per_atom": 17.09, "magnetic_order": "none", "dimensions_of_bonding": 3, "is_polar": false, "nearest_neighbours_Å": {"Mg–Ni": 2.61, "Mg–Rh": 2.68}, "neighbours": {"Mg1": "3 Ni (2 at 2.64 and 1 at 2.74 Å), 1 Rh at 2.78 Å and 8 Mg at 2.90 to 3.39 Å", "Mg2": "3 Ni (1 at 2.61 and 2 at 3.08 Å), 1 Rh at 2.68 Å and 8 Mg at 2.82 to 3.06 Å [distorted cuboctahedron]", "Mg3": "3 Ni (1 at 2.71 and 2 at 2.78 Å), 8 Mg at 2.83 to 3.06 Å and 2 Rh at 2.98 Å", "Mg4": "1 Ni at 2.69 Å, 9 Mg (7 at 2.82 to 2.98 and 2 at 3.39 Å) and 2 Rh at 3.04 Å [1 more Ni at 3.38 Å]", "Ni": "10 Mg at 2.61 to 3.08 Å", "Rh": "12 Mg at 2.68 to 3.04 Å [cuboctahedron]"}, "shortest_distances_of_other_pairs_Å": {"Ni–Ni": 3.46, "Ni–Rh": 3.66}, "lowest_mixture_of_other_formulas": [{"formula": "Mg44Rh7", "space_group": "F-43m", "share_of_atoms": 0.662, "formation_energy_eV_per_atom": -0.228, "structure_is_from": "the Materials Project"}, {"formula": "MgNi2", "space_group": "P6_3/mmc", "share_of_atoms": 0.208, "formation_energy_eV_per_atom": -0.167, "structure_is_from": "the Materials Project"}, {"formula": "Mg2Ni", "space_group": "P6_222", "share_of_atoms": 0.13, "formation_energy_eV_per_atom": -0.123, "structure_is_from": "the Materials Project"}], "energy_above_that_mixture_meV_per_atom": 73}, "notes_on_the_results": {"notes": ["No lower state came from starting with parallel or opposed spins."]}, "run_times": {"relaxation_and_ground_state": ["The learned potential PET-OMat, first guess at the structure, which DFT may not use (11 atoms): 9 s on 4 vCPUs (Intel Xeon).", "r²SCAN single point, 6 runs (11 atoms): from 11 s (48 k-points, spin-polarised) to 16 s (192 k-points, light settings) on 4 vCPUs (AMD EPYC), summing to 80 s.", "r²SCAN single point, 9 runs: from 7 s (11 atoms, 192 k-points, spin-polarised, light settings) to 38 s (22 atoms, 120 k-points, spin-polarised, light settings) on 16 vCPUs, summing to 2.4 min.", "r²SCAN relaxation, 2 runs (11 atoms): 16 s (192 k-points, 8 steps) and 17 s (480 k-points, 6 steps) on 16 vCPUs (AMD EPYC).", "r²SCAN single point with band energies (11 atoms, 240 k-points, bands at 368 k-points): 12 s on 16 vCPUs (AMD EPYC).", "Together these used 57 vCPU-minutes."]}}